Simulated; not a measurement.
{"formula": "C14H15BrClN3O3", "space_group": "P-1", "property": "effective masses", "method": {"name": "r²SCAN+rVV10 without spin–orbit coupling or phonons, as the bare bands' conductivity masses, averaged over each edge's carriers at 300 K", "program": "The DFT code and BoltzTraP2 26.3.1"}, "notes": ["A carrier's mass is the harmonic mean over directions.", "The distance to the next band is the least at one k-point, among the states within 0.1 eV of the edge.", "Values are capped at 50 mₑ. A heavier mass is only rough, and the interpolation's noise can make it far too light.", "Coordinates of k are in the reciprocal axes of the conventional cell."], "caution": "The crystal's structure or ground state is in some doubt; see the notes after the results.", "values": {"electron_mass_mₑ": 3.2, "electron_masses_by_direction_mₑ": {"along c": 1.1, "at 26° from [111]": 49, "at 12° from [1−10]": "over 50"}, "electron_density_of_states_mass_mₑ": 7.1, "effective_density_of_conduction_states_at_300_K_per_cm3": 4.8e+20, "conduction_bottom_at": "zone-boundary point k = (0.5, 0, 0)", "distance_to_the_next_conduction_band_eV": 0.36, "hole_mass_mₑ": 4.4, "hole_masses_by_direction_mₑ": {"at 19° from [101]": 1.9, "at 16° from b": 11, "at 2° from [10−1]": 22}, "hole_density_of_states_mass_mₑ": 5.6, "effective_density_of_valence_states_at_300_K_per_cm3": 3.3e+20, "valence_top_at": "zone-boundary point k = (0.5, −0.5, 0.5)", "distance_to_the_next_valence_band_eV": 0.26}, "structure": {"cell": {"a": 8.746, "b": 9.828, "c": 10.236, "alpha": 115.74, "beta": 99.17, "gamma": 104.53}, "sites": [["C", "2i", 0.0138, 0.0826, 0.2401], ["C", "2i", 0.0586, 0.2845, 0.1635], ["C", "2i", 0.1137, 0.2305, 0.2575], ["C", "2i", 0.1365, 0.0069, 0.8706], ["C", "2i", 0.1773, 0.7584, 0.0445], ["C", "2i", 0.1956, 0.9492, 0.9663], ["C", "2i", 0.2109, 0.6041, 0.9547], ["C", "2i", 0.2182, 0.936, 0.4749], ["C", "2i", 0.2822, 0.8565, 0.5565], ["C", "2i", 0.3078, 0.6152, 0.8464], ["C", "2i", 0.362, 0.4713, 0.7724], ["C", "2i", 0.4195, 0.9106, 0.6727], ["C", "2i", 0.4453, 0.9328, 0.2491], ["C", "2i", 0.4679, 0.4945, 0.674], ["H", "2i", 0.0562, 0.0372, 0.313], ["H", "2i", 0.1281, 0.3955, 0.1687], ["H", "2i", 0.0909, 0.5035, 0.8913], ["H", "2i", 0.1096, 0.7492, 0.1234], ["H", "2i", 0.2333, 0.2996, 0.344], ["H", "2i", 0.2316, 0.6239, 0.7564], ["H", "2i", 0.2532, 0.3593, 0.7048], ["H", "2i", 0.2783, 0.5811, 0.0377], ["H", "2i", 0.3981, 0.5054, 0.5827], ["H", "2i", 0.4223, 0.1278, 0.5996], ["H", "2i", 0.4178, 0.7267, 0.9079], ["H", "2i", 0.4363, 0.8295, 0.7143], ["H", "2i", 0.4342, 0.4584, 0.8617], ["H", "2i", 0.424, 0.3935, 0.2568], ["H", "2i", 0.5114, 0.3943, 0.622], ["O", "2i", 0.0857, 0.8635, 0.3739], ["O", "2i", 0.3098, 0.0845, 0.5161], ["O", "2i", 0.4274, 0.8247, 0.2867], ["N", "2i", 0.0915, 0.8045, 0.9441], ["N", "2i", 0.3284, 0.9072, 0.1298], ["N", "2i", 0.3371, 0.0138, 0.074], ["Br", "2i", 0.1376, 0.64, 0.4756], ["Cl", "2i", 0.2597, 0.1893, 0.8975]], "relaxed_in": "r²SCAN+rVV10", "starting_structure": "a measured one from the Crystallography Open Database"}, "ground_state": {"method": "r²SCAN+rVV10", "program": "dft", "energy_above_hull_meV_per_atom": 312, "magnetic_order": "none"}, "notes_on_the_results": {"notes": ["Electrons, whose edge lies at the zone-boundary point k = (0.5, 0, 0): 1.08 mₑ along c, 48.9 at 26° from [111] and 290 at 12° from [1−10], with a harmonic mean of 3.16. Their density-of-states mass, with all bands and valleys, is 7.14 mₑ. At the edge's own wavevector, the next band lies 0.56 eV higher. Among the states within 0.1 eV of the edge, that vertical distance falls to about 0.36 eV.", "The remaining notes are on the crystal's structure and ground state.", "In our tests on crystals of molecules, so narrow a gap in r²SCAN+rVV10 was typically 25 to 40% narrower than HSE06's, which may itself be too narrow."], "on_the_method": {"known_error": "We have no test on crystals of molecules or on bands as narrow as its electrons' and holes', whose masses depend strongly on the functional, and whose real carriers often hop as small polarons."}}, "run_times": {"this_property": ["r²SCAN+rVV10 single point with band energies, 6 runs (74 atoms, 18 k-points): from 8 s (bands at 1 k-point) to 74 s (bands at 320 k-points) on 16 vCPUs (AMD EPYC), summing to 4.3 min.", "BoltzTraP2, band interpolation and Boltzmann transport (74 atoms, 4 bands, 570 irreducible k-points): 4 s on 4 vCPUs (Intel Xeon).", "Together these used 70 vCPU-minutes."]}}